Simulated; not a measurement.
{"formula": "Rb2BiPuO6", "space_group": "Fm-3m", "property": "relaxed structure and formation energy", "method": {"name": "r²SCAN", "program": "dft", "known_error": "On compounds of Pa to Cm in our tests, with or without rVV10, it missed over 50 measured formation enthalpies by 0.07 to 0.08 eV per atom and 147 volumes by 2.2% on average."}, "notes": ["A learned potential took the relaxation's first steps, and DFT finished it. No distortion of lower symmetry was looked for, except any that an order of spins or orbitals brings, so the crystal may be unstable against one.", "The values with spin–orbit coupling rest on a further run, with no atom moved and the spins started along c. All the others leave it out. With Pa to Cm we haven't tested the coupling's effect on the formation energy against measurement, and it can differ much between functionals and between programs.", "The hull is built from a list of measured and predicted phases of these elements, in the same method. Most of those were relaxed by a learned potential and then loosely by DFT, which in a few left the potential's cell as it was.", "In our tests the cohesive energies of Th to Cm missed by up to 1 eV per atom.", "Without spin–orbit coupling, which lowers free atoms of Tl, Pb, Bi and Po, the cohesive energy is too high.", "The density takes Pu's mass number as 244.", "Our list of phases has no other structure of this formula, so none was compared.", "A partly filled 5f shell has several states in r²SCAN, and a calculation can end in one that is up to 0.1 eV per atom above the lowest, with another gap and another ranking of the magnetic orders.", "The moments on plutonium are the spins alone, without the orbital moment, which opposes the spin and is usually as large or larger. The real moments on plutonium, and their order, may be quite different, or they may vanish.", "Plutonium has no stable isotope, so this crystal is radioactive.", "Its gap is called direct or indirect in the zone of the magnetic cell, which is twice as large as the crystal's primitive cell and folds its bands. r²SCAN puts the filled 5f levels of plutonium too high and the empty ones too low, so the real gap may be much wider than r²SCAN's, as it was by 1.5 to 2 eV in our tests of three dioxides.", "Its two gaps alone don't show whether spin–orbit coupling has inverted the bands.", "With spin–orbit coupling a gap in r²SCAN is usually too narrow, unless the bands are inverted, so it needn't be nearer the real one than the gap without.", "r²SCAN can choose the wrong magnetic order, or give one to a crystal that really has none."], "values": {"formation_energy_eV_per_atom": -2.065, "energy_above_hull_meV_per_atom": 0, "cohesive_energy_eV_per_atom": 4.47, "band_gap_eV": 1.39, "gap_is_direct": false, "least_direct_gap_eV": 1.51, "density_g_per_cm3": 7.3, "volume_Å3_per_atom": 16.37, "magnetic_order": "antiferromagnetic", "kind_of_order_is_decided_in_this_method": true, "net_moment_μB_per_formula_unit": 0.0, "formation_energy_with_spin_orbit_eV_per_atom": -2.072, "band_gap_with_spin_orbit_eV": 0.85, "dimensions_of_bonding": 3, "is_polar": false, "nearest_neighbours_Å": {"Pu–O": 2.02, "Bi–O": 2.33, "Rb–O": 3.07}, "neighbours": {"Rb": "12 O at 3.07 Å [RbO₁₂ cuboctahedron]", "Bi": "6 O at 2.33 Å [BiO₆ octahedron]", "Pu": "6 O at 2.02 Å [PuO₆ octahedron]", "O": "1 Pu at 2.02 Å, 1 Bi at 2.33 Å and 4 Rb at 3.07 Å"}, "shortest_distances_of_other_pairs_Å": {"Rb–Bi": 3.76, "Rb–Pu": 3.76}, "lowest_mixture_of_other_formulas": [{"formula": "Rb2PuO4", "space_group": "I4/mmm", "share_of_atoms": 0.467, "formation_energy_eV_per_atom": -2.46, "structure_is_from": "the Materials Project"}, {"formula": "Bi4O7", "space_group": "P-1", "share_of_atoms": 0.183, "formation_energy_eV_per_atom": -1.197, "structure_is_from": "the Materials Project"}, {"formula": "Rb2Pu2O7", "space_group": "P-1", "share_of_atoms": 0.183, "formation_energy_eV_per_atom": -2.613, "structure_is_by_analogy": true}, {"formula": "RbBiO3", "space_group": "R-3", "share_of_atoms": 0.167, "formation_energy_eV_per_atom": -1.264, "structure_is_by_analogy": true}], "energy_above_that_mixture_meV_per_atom": -8}, "structure": {"cell": {"a": 8.684}, "sites": [["Rb", "8c", 0.25, 0.25, 0.25], ["Bi", "4a", 0, 0, 0], ["Pu", "4b", 0.5, 0.5, 0.5], ["O", "24e", 0.2678, 0, 0]], "relaxed_in": "r²SCAN", "before_relaxation": {"source": "a calculated one from the Alexandria database", "space_group": "Fm-3m", "cell": {"a": 8.789}, "sites": [["Rb", "8c", 0.25, 0.25, 0.25], ["Bi", "4a", 0, 0, 0], ["Pu", "4b", 0.5, 0.5, 0.5], ["O", "24e", 0.2688, 0, 0]]}}, "notes_on_the_results": {"notes": ["Through its 6 O, Bi shares corners with 6 Pu. Through its 6 O, Pu shares corners with 6 Bi. That count leaves out Rb.", "The formation energy is relative to bcc Rb, rhombohedral Bi, distorted δ-Pu (not its usual form, antiferromagnetic in r²SCAN, unlike the real metal) and O₂ molecules.", "The relaxed crystal is itself among the listed phases, one from Alexandria."]}, "run_times": {"relaxation_and_ground_state": ["The learned potential PET-OMat, first guess at the structure, which DFT may not use (10 atoms): 8 s on 4 vCPUs (Intel Xeon).", "r²SCAN single point, 7 runs: from 4 s (10 atoms, 4×4×4 k-mesh, light settings) to 23 s (20 atoms, 32 k-points, spin-polarised, light settings) on 4 vCPUs (AMD EPYC), summing to 1.8 min.", "r²SCAN single point, 3 runs (20 atoms, spin-polarised): from 19 s (108 k-points) to 22 s (32 k-points, light settings) on 16 vCPUs (AMD EPYC), summing to 63 s.", "r²SCAN relaxation (10 atoms, 4×4×4 k-mesh, spin-polarised, 5 steps): 34 s on 4 vCPUs (AMD EPYC).", "r²SCAN relaxation (20 atoms, 32 k-points, spin-polarised, 4 steps): 31 s on 16 vCPUs (AMD EPYC).", "r²SCAN single point with band energies, 2 runs (20 atoms, 108 k-points, spin-polarised): 23 s (bands at 40 k-points) and 23 s (bands at 19 k-points) on 16 vCPUs (AMD EPYC).", "r²SCAN single point with band energies (20 atoms, 25 k-points, bands at 8 k-points, spin-polarised): 32 s on 4 vCPUs (AMD EPYC).", "r²SCAN+SOC single point with band energies, 2 runs (20 atoms, 25 k-points): 92 s (bands at 8 k-points) and 9.1 min (with a search for the band edges over many further k-points) on 16 vCPUs (AMD EPYC).", "Together these used 3.6 vCPU-hours."]}}